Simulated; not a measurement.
{"formula": "Na2ZnF5", "space_group": "Immm", "property": "Bader charges", "method": {"name": "r²SCAN, with Bader's analysis of the density", "program": "our DFT code", "known_error": "In our tests on over 100 crystals, our DFT code's and VASP's mean charges of an element differed by 0.01 e in the median, and by about 0.3 e at most, in perchlorates, where our DFT code's match a calculation with all the electrons."}, "notes": ["A Bader charge is not an oxidation state: in a salt it's usually smaller, and in an alloy it also counts how the atoms share the space.", "Our own script averages the atoms' charges, and gives any maximum of the density on a bond between two like atoms of a non-metal or metalloid to those atoms.", "Electrons between the atoms, as in an electride, count as an atom's unless the density has a maximum there.", "The remaining notes are on the crystal's structure and ground state.", "Without a U, r²SCAN can turn an insulating oxide or halide with moments into a metal.", "r²SCAN can give a metal moments that are too large, or that the real one lacks, and can choose the wrong order."], "caution": "The crystal's structure or ground state is in some doubt; see the notes after the results.", "values": {"mean_charges_e": {"Na": 0.91, "Zn": 1.73, "F": -0.71}, "mean_basin_volumes_Å3": {"Na": 8.8, "Zn": 7.2, "F": 15.5}}, "structure": {"cell": {"a": 3.841, "b": 5.293, "c": 10.201}, "sites": [["Na", "4i", 0, 0, 0.3227], ["Zn", "2a", 0, 0, 0], ["F", "2b", 0, 0.5, 0.5], ["F", "8l", 0, 0.2504, 0.1358]], "relaxed_in": "r²SCAN", "starting_structure": "a calculated one from the Alexandria database"}, "ground_state": {"method": "r²SCAN", "program": "our DFT code", "energy_above_hull_meV_per_atom": 19, "magnetic_order": "ferromagnetic", "kind_of_order_is_decided_in_this_method": false}, "notes_on_the_results": {"notes": ["The remaining notes are on the crystal's structure and ground state.", "The magnetic order is undecided, since the lowest states are too close to rank with confidence."]}, "run_times": {"this_property": ["Our DFT code, r²SCAN single point with Bader charges (8 atoms, 960 k-points, spin-polarised): 17 s on 16 vCPUs (Intel Xeon)."]}}